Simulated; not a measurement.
{"formula": "AuIn2", "space_group": "Fm-3m", "property": "the elastic constants, and the bulk, shear and Young's moduli", "method": {"name": "small strains, starting from the crystal as relaxed in revPBE", "program": "our DFT code", "run_in": "revPBE", "as_run": ["Our DFT code strained the relaxed crystal, in revPBE."], "in_general": "The cell is strained slightly along each independent direction, its atoms are relaxed, and the elastic constants are read from the stresses, in the ground state's own method and magnetic order. The moduli are Hill's means for a dense polycrystal at 0 K. They say how a perfect crystal gives at first, and nothing of when it yields or breaks. Our DFT code, VASP or ABINIT gives the forces and stresses, and our own scripts fit the constants to them. Outside our DFT code they also relax the atoms, and they correct VASP's stress for its cutoff."}, "notes": ["Our DFT code strained the relaxed crystal, in revPBE."], "values": {"bulk_modulus_in_GPa": 48, "shear_modulus_in_GPa": 17, "Young's_modulus_in_GPa": 46}, "structure": {"cell": {"a": 6.753}, "sites": [["Au", "4a", 0, 0, 0], ["In", "8c", 0.25, 0.25, 0.25]], "relaxed_in": "revPBE", "starting_structure": "a measured one from the Crystallography Open Database"}, "notes_on_the_results": {"notes": ["Elastic constants in GPa (atoms relaxed under strains of about 2%): C₁₁ = 69.0, C₁₂ = 37.3, C₄₄ = 18.1.", "A polycrystal, by Hill's mean: bulk modulus 47.8 GPa, shear modulus 17.2 GPa, Young's modulus 46.0 GPa, Poisson's ratio 0.34."]}, "run_times": {"this_calculation": ["Our DFT code, revPBE relaxation in a fixed cell for the elastic constants, 2 runs (3 atoms, 16×16×16 k-mesh): 7 s (2 steps) and 9 s (3 steps) on 16 vCPUs (AMD EPYC)."]}}